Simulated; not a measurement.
{"formula": "C11H14N4O7", "space_group": "P-1", "property": "spin–orbit splittings at the band edges", "method": {"name": "r²SCAN with spin–orbit coupling", "program": "dft", "known_error": "In our tests on 11 semiconductors with no atom heavier than tellurium, r²SCAN's split-off energies were typically 5% under the measured ones (in Carrier and Wei, arXiv:cond-mat/0403409), while its gaps are usually too narrow, and its spin splittings have had only one test against measurement (Sakano et al., arXiv:1205.3005)."}, "notes": ["The bands, and so the gap, were made self-consistent with spin–orbit coupling, with no atom moved.", "The crystal has an inversion, which with time reversal keeps every level twofold, so no band's spins are split.", "Coordinates of k are in the reciprocal axes of the conventional cell.", "The remaining notes are on the crystal's structure and ground state.", "In a crystal of molecules, the gap in r²SCAN+rVV10 was typically 35 to 45% narrower than by G₀W₀ in our tests."], "structure": {"cell": {"a": 6.55, "b": 9.177, "c": 11.677, "alpha": 104.35, "beta": 94.38, "gamma": 110.31}, "sites": [["C", "2i", 0.053, 0.2684, 0.0973], ["C", "2i", 0.1289, 0.8649, 0.9997], ["C", "2i", 0.211, 0.6004, 0.8384], ["C", "2i", 0.2129, 0.9057, 0.5183], ["C", "2i", 0.2415, 0.9743, 0.4253], ["C", "2i", 0.2364, 0.9992, 0.643], ["C", "2i", 0.2914, 0.7984, 0.0455], ["C", "2i", 0.3089, 0.1415, 0.4494], ["C", "2i", 0.3183, 0.1736, 0.6577], ["C", "2i", 0.3544, 0.2433, 0.5665], ["C", "2i", 0.3881, 0.7262, 0.9416], ["H", "2i", 0.0763, 0.4256, 0.2656], ["H", "2i", 0.0538, 0.9141, 0.072], ["H", "2i", 0.1418, 0.3695, 0.0638], ["H", "2i", 0.1176, 0.7567, 0.7614], ["H", "2i", 0.1719, 0.2261, 0.134], ["H", "2i", 0.1189, 0.4923, 0.8636], ["H", "2i", 0.2145, 0.9636, 0.9625], ["H", "2i", 0.2049, 0.7049, 0.0873], ["H", "2i", 0.212, 0.8981, 0.3339], ["H", "2i", 0.2812, 0.5642, 0.7596], ["H", "2i", 0.4244, 0.8941, 0.115], ["H", "2i", 0.4145, 0.3741, 0.5843], ["H", "2i", 0.4905, 0.8234, 0.9082], ["H", "2i", 0.4942, 0.6679, 0.9701], ["O", "2i", 0.0916, 0.6539, 0.3792], ["O", "2i", 0.1865, 0.671, 0.5654], ["O", "2i", 0.1932, 0.9419, 0.7278], ["O", "2i", 0.2228, 0.249, 0.8418], ["O", "2i", 0.336, 0.123, 0.2531], ["O", "2i", 0.3514, 0.3527, 0.3699], ["O", "2i", 0.4715, 0.5917, 0.1936], ["N", "2i", 0.0452, 0.6652, 0.8003], ["N", "2i", 0.1577, 0.7322, 0.4865], ["N", "2i", 0.3341, 0.2101, 0.3513], ["N", "2i", 0.3599, 0.2839, 0.7773]], "relaxed_in": "r²SCAN+rVV10", "starting_structure": "a measured one from the Crystallography Open Database"}, "values": {"r²SCAN_gap_without_the_coupling_eV": 2.07, "r²SCAN_gap_with_the_coupling_eV": 2.08, "valence_top_at": "zone-boundary point k = (0, 0.5, 0)", "conduction_bottom_at": "near k = (−0.5, 0.08, 0.54)", "valence_spin_splitting_meV": 0, "valence_spin_splitting_coefficient_α_eV_Å": 0, "conduction_spin_splitting_meV": 0, "conduction_spin_splitting_coefficient_α_eV_Å": 0}, "ground_state": {"method": "r²SCAN+rVV10", "program": "dft", "energy_above_hull_meV_per_atom": 456, "magnetic_order": "none"}, "notes_on_the_results": {"notes": ["Without the coupling, neither edge is a threefold level that lies clear of the other bands, so no split-off energy is given.", "The remaining notes are on the crystal's structure and ground state.", "Its volume ends 8% smaller than in the measured structure from which it began. The calculation leaves out thermal and zero-point expansion."]}, "run_times": {"this_property": ["r²SCAN single point, 2 runs (72 atoms): 10 s (18 k-points) and 33 s (72 k-points) on 16 vCPUs (Intel Xeon).", "r²SCAN single point with band energies, 2 runs (72 atoms, 18 k-points): 38 s (bands at 84 k-points) and 43 s (bands at 36 k-points) on 16 vCPUs (Intel Xeon).", "r²SCAN+SOC single point with band energies (72 atoms, 18 k-points, with a search for the band edges over many further k-points): 52 s on 16 vCPUs (Intel Xeon).", "Together these used 47 vCPU-minutes."]}}